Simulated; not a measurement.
{"formula": "TiTa3Fe8", "space_group": "R3m", "property": "Bader charges", "method": {"name": "r²SCAN, with Bader's analysis of the density", "program": "our DFT code", "known_error": "In our tests on over 100 crystals, our DFT code's and VASP's mean charges of an element differed by 0.01 e in the median, and by about 0.3 e at most, in perchlorates, where our DFT code's match a calculation with all the electrons."}, "notes": ["Sites are numbered by element in the order of the structure's list, and are given only where an element's atoms differ by 0.05 e or more.", "A Bader charge is not an oxidation state: in a salt it's usually smaller, and in an alloy it also counts how the atoms share the space.", "Our own script averages the atoms' charges, and gives any maximum of the density on a bond between two like atoms of a non-metal or metalloid to those atoms.", "Electrons between the atoms, as in an electride, count as an atom's unless the density has a maximum there.", "The values leave out spin–orbit coupling.", "The remaining notes are on the crystal's structure and ground state.", "r²SCAN puts the magnetic metals Cr, Fe and Co too low in energy beside many of their compounds, so one that has been made can seem unstable, most of all where that element is among its competing phases.", "A non-collinear magnetic order, of which none was calculated, may be lower.", "r²SCAN can give a metal moments that are too large, or that the real one lacks, and can choose the wrong order."], "values": {"mean_charges_e": {"Ti": 1.35, "Ta": 0.81, "Fe": -0.47}, "charges_of_unlike_sites_e": {"Fe1": -0.53, "Fe2": -0.4, "Fe3": -0.49, "Fe4": -0.46}, "mean_basin_volumes_Å3": {"Ti": 10.3, "Ta": 15.5, "Fe": 12.9}}, "structure": {"cell": {"a": 4.835, "c": 23.725}, "sites": [["Ti", "3a", 0, 0, 0], ["Ta", "3a", 0, 0, 0.1249], ["Ta", "3a", 0, 0, 0.4999], ["Ta", "3a", 0, 0, 0.6253], ["Fe", "3a", 0, 0, 0.3125], ["Fe", "3a", 0, 0, 0.8126], ["Fe", "9b", 0.1666, 0.8334, 0.3955], ["Fe", "9b", 0.1665, 0.8335, 0.8963]], "relaxed_in": "r²SCAN", "starting_structure": "a calculated one from the Alexandria database"}, "ground_state": {"method": "r²SCAN", "program": "our DFT code", "energy_above_hull_meV_per_atom": 6, "magnetic_order": "ferrimagnetic"}, "run_times": {"this_property": ["Our DFT code, r²SCAN single point with Bader charges (12 atoms, 500 k-points, spin-polarised): 49 s on 16 vCPUs (AMD EPYC)."]}}